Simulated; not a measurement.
{"formula": "Cs2PbCdF6", "space_group": "Fm-3m", "property": "refractive index and optical absorption", "method": {"name": "r²SCAN by independent particles, moved to HSE06's gap, without excitons, local fields, phonons or spin–orbit coupling", "program": "dft", "known_error": "In our tests on 54 crystals with direct gaps over 1.2 eV, it missed the refractive index measured below the gap by 3% on average, while Abbe numbers were about a quarter too high, and absorption near the edge was often only half the measured."}, "notes": ["The onsets share the error of HSE06's gap. In our tests on ten halides of Tl or Pb, HSE06 without spin–orbit coupling missed the measured gap by 0.3 eV on average, either way.", "In our tests on five halides of Tl or Pb, HSE06's gap with the coupling was 0.4 to 1.0 eV narrower than the measured one.", "Coordinates of k are in the reciprocal axes of the conventional cell.", "The remaining notes are on the crystal's structure and ground state.", "Without spin–orbit coupling, the gap in r²SCAN of a halide of Tl or Pb is typically about 10% too narrow.", "With spin–orbit coupling a gap in r²SCAN is usually too narrow, so it needn't be nearer the real one than the gap without."], "caution": "Some of these results are doubtful; see the notes after them.", "values": {"refractive_index_at_long_wavelengths": 1.63, "electronic_permittivity": 2.66, "refractive_index_at_589_nm": 1.65, "abbe_number": 42, "onset_of_direct_absorption_at_1_per_μm_eV": 5.98, "onset_above_band_gap_eV": 0.76, "onset_of_direct_absorption_at_10_per_μm_eV": 5.98, "direct_absorption_at_589_nm_per_μm": 0, "efficiency_of_an_ideal_solar_cell_0.5_μm_thick_by_direct_absorption_percent": 0.0}, "structure": {"cell": {"a": 9.299}, "sites": [["Cs", "8c", 0.25, 0.25, 0.25], ["Pb", "4a", 0, 0, 0], ["Cd", "4b", 0.5, 0.5, 0.5], ["F", "24e", 0.2604, 0, 0]], "relaxed_in": "r²SCAN", "starting_structure": "a calculated one from the Alexandria database"}, "ground_state": {"method": "r²SCAN", "program": "dft", "energy_above_hull_meV_per_atom": 1, "magnetic_order": "none"}, "notes_on_the_results": {"notes": ["Every transition is moved up by 0.90 eV, which makes the least direct gap 5.98 eV, as in HSE06. The band gap in HSE06 is 5.22 eV, and without phonons nothing is absorbed between the two.", "The transition across r²SCAN's least direct gap, at a point near k = (0.71, 0.43, 0.33), is allowed: its Kane energy 2|p|²/m is 2.47 eV, as a mean over polarisations.", "Up to 13 eV, the mean ε₂, smoothed by 0.1 eV, has 6 peaks, of which the lowest in energy and the most prominent are 3.7 at 6.1 eV, 2.0 at 7.4 eV, 2.1 at 8.0 eV and 2.2 at 12.7 eV.", "Spin–orbit coupling, which is left out, narrows the least direct gap by 0.38 eV, and may move the onsets by as much."]}, "run_times": {"this_property": ["HSE06 single point with band energies (10 atoms, 3×3×3 k-mesh, bands at 4 k-points): 8 s on 16 vCPUs (AMD EPYC).", "r²SCAN single point with independent-particle optics (10 atoms, 5×5×5 k-mesh, 87 bands, k·p interpolation between the k-points): 50 s on 4 vCPUs (Intel Xeon).", "r²SCAN single point with independent-particle optics (10 atoms, 5×5×5 k-mesh, 1 k-point for the optics, 24 empty bands): 8 s on 4 vCPUs (AMD EPYC).", "Together these used 6.0 vCPU-minutes."]}}